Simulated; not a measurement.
{"subject": "a clean grain boundary", "material": "Mo (bcc)", "boundary": "Σ43 (556)[1-10] symmetric tilt boundary", "method": "Plane-wave PAW DFT in our DFT code, at 0 K, without vibrations or spin–orbit coupling. The cell is a periodic bicrystal of 74 atoms, with two equivalent boundaries about 13 Å apart. r²SCAN relaxed its atoms (to 0.01 eV/Å, from a shaken start in place of the program's test for saddles) and its third vector, with the other two held at r²SCAN's bulk lattice. The boundary's energy is the bicrystal's excess over the perfect crystal, on the same k-points in the plane. The work of separation is the energy to part one boundary into two faces in the same repeat, so it has no plastic work and no larger reconstruction. The faces are as the cut leaves them, and may keep part of the boundary. r²SCAN relaxed the faces on a coarser mesh, and their energy is on the bicrystal's. The values in PBEsol and RPBE are single points on r²SCAN's structures, scaled evenly to each method's own bulk volume. The bicrystal's mesh has 80 k-points, a Gaussian smearing of 0.15 eV is extrapolated to none, and the smooth cutoff's middle is 450 eV in r²SCAN, 450 eV in PBEsol and 450 eV in RPBE. The search for lower electronic states was on for these energies.", "search": "Potentials only proposed the structures. 2,016 trials, many with annealing, varied the grains' slide and the boundary's number of atoms, in repeats of up to 2 coincidence cells. Most ran on the learned potential NEP89, and the learned potential PET-MAD ranked the best. The first two searches, which were independent, ended on the same energy. r²SCAN relaxed 5 candidates, and this is the lowest that ended soundly, or the simplest within 0.003 J/m² plus 0.7% of it. The cut is the weakest that the potential found among 66 flat and wavy ones, with the two weakest compared in r²SCAN.", "lab_check": "This sort missed its lab check, of clean boundaries in metals. The median of three of our higher-energy boundaries stood for a polycrystal. The energies were measured hot, and ours are at 0 K. Works of separation are unchecked.", "our_tests": "These are of samples from all our crystals. Of 62 boundaries searched again, about three times as long and from other seeds, 4 fell by 3 to 5% in energy and no other by over 1%. In 30, grains 1.7 times as thick changed the energy by 1.3% on average (at most 6.5%), and the excess volume by 0.03 Å (10% of its mean). Relaxing 13 again, with no symmetry and the program's own tolerances and test for saddles, left 12 within 0.5%, while one grain of the other transformed. On six, VASP's r²SCAN was within 3% of our DFT code's in the work of separation, and in the energy within 4%, or 0.003 J/m² for a twin of 0.02.", "geometry": {"relation": "The upper grain is the lower one turned by 180° about the boundary's normal.", "disorientation_deg": 60.8, "lower_grain's_directions": {"x": "[1-10]", "y": "[33-5]"}, "r²SCAN_lattice_constants_A": [3.151, 3.151, 3.151], "in_series": ["symmetric tilt about [1-10], at 99.4° (the tilt angle, which is 0° on (001))"]}, "boundary_energy_J_m2": {"r²SCAN": 2.078, "PBEsol": 2.018, "RPBE": 1.849}, "work_of_separation_J_m2": {"r²SCAN": 4.4, "PBEsol": 4.71, "RPBE": 3.8}, "agreement": "The methods agree on the sign of the boundary's energy, and span 11% of r²SCAN's value. The methods agree on the sign of the work of separation, and span 21% of r²SCAN's value.", "r²SCAN_form": {"about": "A bond joins atoms within 3.8 Å. An atom is disturbed if its nearest shells, of twelve or more atoms, lie, as a root mean square, over a tenth of the shortest bond from their places in either grain. A hole's radius is the distance from its middle to the nearest nucleus. Counts are for one boundary.", "excess_volume_A3_per_A2": 0.25, "repeat_in_coincidence_cells": 1, "repeat's_area_A2": 46.0, "the_boundary's_plane_is": "no mirror or glide plane", "disturbed_atoms_per_nm2": 30.4, "net_bonds_missing_per_nm2": 17.4, "bonds_cut_in_separation_per_nm2": 52.1, "shortest_distances_A": {"bicrystal": {"Mo–Mo": 2.42}, "bulk": {"Mo–Mo": 2.73}}, "roomiest_hole's_radius_A": {"bicrystal": 2.13, "bulk": 1.76}}, "r²SCAN_sites": {"about": "The 12 most disturbed of the boundary's unlike sites, and then the bulk's.", "columns": ["element", "height_over_the_boundary_A", "in_each_repeat", "bonds", "shortest_bond_A", "mean_bond_A", "voronoi_volume_A3", "bader_charge_e"], "rows": [["Mo", -0.34, 1, 11, 2.42, 2.78, 15.2, -0.22], ["Mo", -1.69, 1, 11, 2.42, 2.78, 15.2, -0.21], ["Mo", 0.71, 1, 12, 2.42, 2.85, 15.1, -0.21], ["Mo", -0.48, 1, 13, 2.63, 2.9, 16.5, 0.0], ["Mo", 2.03, 1, 12, 2.42, 2.83, 15.1, -0.16], ["Mo", -0.55, 1, 15, 2.67, 3.05, 18.2, 0.14], ["Mo", 0.85, 1, 13, 2.65, 2.93, 16.8, 0.01], ["Mo", 1.03, 1, 14, 2.63, 2.99, 17.6, 0.09], ["Mo", -1.02, 1, 13, 2.63, 2.96, 17.2, 0.06], ["Mo", -1.84, 1, 13, 2.64, 2.88, 15.9, -0.03], ["Mo", 1.43, 1, 13, 2.65, 2.95, 17.2, 0.07], ["Mo", -2.48, 1, 13, 2.64, 2.93, 16.8, 0.05], ["Mo", "bulk", null, 14, 2.73, 2.91, 15.6, 0.0]]}, "r²SCAN_other_forms": [{"repeat_in_coincidence_cells": 1, "boundary_energy_J_m2": 2.115, "excess_volume_A3_per_A2": 0.23}, {"repeat_in_coincidence_cells": 1, "boundary_energy_J_m2": 2.16, "excess_volume_A3_per_A2": 0.24}], "r²SCAN_structure": {"about": "The relaxed bicrystal, in Cartesian Å. One boundary lies at z = 12.82, and the other at about 0.", "cell": [[4.456, 0.0, 0.0], [0.0, 10.331, 0.0], [0.0, 0.0, 25.636]], "atoms": ["Mo 2.23 4.79 0.71", "Mo 0.00 0.93 0.85", "Mo 2.23 7.41 1.03", "Mo 0.00 3.51 1.43", "Mo 2.23 10.17 2.03", "Mo 0.00 6.30 2.16", "Mo 2.23 2.43 2.52", "Mo 0.00 8.89 2.84", "Mo 2.23 5.06 3.22", "Mo 0.00 1.23 3.57", "Mo 2.23 7.72 3.86", "Mo 0.00 3.87 4.20", "Mo 2.23 0.03 4.60", "Mo 0.00 6.51 4.88", "Mo 2.23 2.67 5.25", "Mo 0.00 9.14 5.57", "Mo 2.23 5.31 5.91", "Mo 0.00 1.47 6.27", "Mo 2.23 7.96 6.59", "Mo 0.00 4.11 6.94", "Mo 2.23 0.28 7.29", "Mo 0.00 6.76 7.62", "Mo 2.23 2.91 7.98", "Mo 0.00 9.40 8.30", "Mo 2.23 5.54 8.59", "Mo 0.00 1.72 9.02", "Mo 2.23 8.21 9.30", "Mo 0.00 4.32 9.66", "Mo 2.23 0.49 9.97", "Mo 0.00 7.03 10.33", "Mo 2.23 3.16 10.77", "Mo 0.00 9.59 10.98", "Mo 2.23 5.86 11.12", "Mo 0.00 1.92 11.79", "Mo 2.23 8.31 12.27", "Mo 0.00 4.49 12.34", "Mo 2.23 0.65 12.48", "Mo 2.23 5.54 13.53", "Mo 0.00 9.40 13.66", "Mo 2.23 2.92 13.85", "Mo 0.00 6.82 14.25", "Mo 2.23 0.16 14.85", "Mo 0.00 4.03 14.98", "Mo 2.23 7.90 15.34", "Mo 0.00 1.44 15.65", "Mo 2.23 5.27 16.03", "Mo 0.00 9.10 16.39", "Mo 2.23 2.61 16.67", "Mo 0.00 6.46 17.02", "Mo 2.23 10.30 17.42", "Mo 0.00 3.82 17.69", "Mo 2.23 7.66 18.07", "Mo 0.00 1.19 18.39", "Mo 2.23 5.02 18.73", "Mo 0.00 8.86 19.08", "Mo 2.23 2.37 19.41", "Mo 0.00 6.22 19.76", "Mo 2.23 10.06 20.11", "Mo 0.00 3.57 20.43", "Mo 2.23 7.43 20.80", "Mo 0.00 0.93 21.12", "Mo 2.23 4.79 21.41", "Mo 0.00 8.61 21.84", "Mo 2.23 2.12 22.12", "Mo 0.00 6.01 22.48", "Mo 2.23 9.84 22.79", "Mo 0.00 3.30 23.15", "Mo 2.23 7.17 23.59", "Mo 0.00 0.74 23.80", "Mo 2.23 4.47 23.94", "Mo 0.00 8.41 24.61", "Mo 2.23 2.02 25.08", "Mo 0.00 5.84 25.15", "Mo 2.23 9.68 25.30"]}, "run_times": ["search for the boundary's low forms, on the learned potential NEP89 (in LAMMPS) and the learned potential PET-MAD, 2 runs: 404 to 764 s each on 16 vCPUs (AMD EPYC).", "r²SCAN relaxation of the bulk, in our DFT code (1 atoms): 12 s on 16 vCPUs (AMD EPYC).", "r²SCAN relaxation of one form of the boundary, with single points of it and of the perfect crystal, in our DFT code, 4 runs (72 to 74 atoms): 290 to 455 s each on 16 vCPUs (AMD EPYC).", "r²SCAN relaxation of one form of the boundary, with single points of it and of the perfect crystal, in our DFT code (156 atoms): 537 s on 32 vCPUs (AMD EPYC).", "r²SCAN single points of the bicrystal and the perfect crystal, in our DFT code, 3 runs (74 atoms): 1,382 to 1,742 s each on 16 vCPUs (AMD EPYC).", "search for the weakest cut, on the learned potential PET-MAD (74 atoms): 60 s on 16 vCPUs (Intel Xeon).", "r²SCAN relaxation and single point of the cleaved cell, in our DFT code, 2 runs (74 atoms): 1,048 to 1,465 s each on 16 vCPUs (AMD EPYC).", "PBEsol relaxation of the bulk, in our DFT code (1 atoms): 13 s on 16 vCPUs (AMD EPYC).", "PBEsol single points of the bicrystal and the perfect crystal, in our DFT code (74 atoms): 685 s on 16 vCPUs (AMD EPYC).", "PBEsol single point of the cleaved cell, in our DFT code (74 atoms): 388 s on 16 vCPUs (AMD EPYC).", "RPBE relaxation of the bulk, in our DFT code (1 atoms): 13 s on 16 vCPUs (AMD EPYC).", "RPBE single points of the bicrystal and the perfect crystal, in our DFT code (74 atoms): 794 s on 16 vCPUs (AMD EPYC).", "RPBE single point of the cleaved cell, in our DFT code (74 atoms): 512 s on 16 vCPUs (AMD EPYC)."]}